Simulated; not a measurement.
{"formula": "Cs2SrSnCl6", "space_group": "Fm-3m", "property": "Mössbauer parameters", "of": {"nucleus": "119Sn"}, "method": {"name": "r²SCAN+rVV10", "program": "dft", "known_error": "In our tests its isomer shifts missed 27 measured ones by 0.12 mm/s on average, and its splittings were typically a quarter off, and too large for tin(II)."}, "notes": ["The parameters are for atoms at rest. Velocities are for the γ ray of 23.87 keV.", "The isomer shift is against CaSnO₃ or SnO₂, from the density at the nucleus by a straight line that is fitted to the measured shifts of 27 sites. How well it ranks similar crystals hasn't been tested.", "The values leave out spin–orbit coupling.", "The remaining notes are on the crystal's structure and ground state.", "The gap of a halide in r²SCAN+rVV10 is typically 25 to 35% too narrow, by our tests.", "With spin–orbit coupling a gap in r²SCAN+rVV10 is usually too narrow, so it needn't be nearer the real one than the gap without."], "structure": {"cell": {"a": 11.181}, "sites": [["Cs", "8c", 0.25, 0.25, 0.25], ["Sr", "4a", 0, 0, 0], ["Sn", "4b", 0.5, 0.5, 0.5], ["Cl", "24e", 0.2514, 0, 0]], "relaxed_in": "r²SCAN+rVV10", "starting_structure": "a calculated one from the Alexandria database"}, "values": {"sites": {"Sn": {"isomer_shift_mm_per_s": 4.44, "quadrupole_splitting_mm_per_s": 0}}}, "ground_state": {"method": "r²SCAN+rVV10", "program": "dft", "energy_above_hull_meV_per_atom": 49, "magnetic_order": "none"}, "notes_on_the_results": {"notes": ["By Löwdin's projections, Sn's valence shell holds 1.92 s and 1.32 p electrons. These counts move charge from anions to cations, so they compare only between sites with like neighbours, and to about 0.03 electron. In a few test crystals an s electron was worth about +3.6 mm/s of shift, and a p electron −0.4."]}, "run_times": {"this_property": ["r²SCAN+rVV10 single point with electric field gradients (10 atoms, 5×5×5 k-mesh): 17 s on 4 vCPUs (Intel Xeon).", "r²SCAN+rVV10 single point (10 atoms, 5×5×5 k-mesh): 13 s on 4 vCPUs (AMD EPYC).", "Together these used 2.0 vCPU-minutes."]}}